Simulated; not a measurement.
{"material": "amorphous Al₅₄Hf₃₂Zr₁₄ oxide", "nominal_atomic_percent": {"Al": 19.78, "Hf": 11.72, "O": 63.37, "Zr": 5.13}, "how_its_cells_were_made": "The learned potential PET-MAD-S 1.6 cooled 6 melts of about 101 atoms (starting temperature 3700 to 4400 K) at 82 to 96 K/ps, with its pressure corrected to DFT's, to 45% of their starting temperature, and then to 300 K in a few ps. VASP, in r²SCAN+rVV10 without spin, then relaxed each glass's atoms and volume at 0 K. Springs kept the hot anions from pairing. So fast a quench leaves more disorder than a real glass has, and the composition may really crystallise or unmix.", "cell": "Number 1 of 6. One cell's values scatter about the glass's.", "atoms_in_the_cell": {"Al": 20, "Hf": 12, "O": 64, "Zr": 5}, "structure": {"method": "A learned potential's quench, last relaxed in r²SCAN+rVV10 by our DFT code.", "cubic_cell_side_angstrom": 10.614, "positions_angstrom": {"Al": [[8.14, 7.81, 5.66], [7.48, 1.26, 10.6], [8.5, 1.04, 2.53], [6.18, 6.94, 0.39], [2.97, 7.09, 10.5], [8.8, 0.05, 5.53], [6.88, 3.24, 4.15], [2.79, 4.43, 9.52], [6.48, 4.38, 9.56], [0.49, 4.23, 7.48], [6.81, 6.2, 3.67], [5.28, 1.42, 2.26], [10.22, 0.63, 0.36], [8.66, 5.72, 1.01], [5.45, 0.96, 5.73], [9.22, 3.89, 3.33], [2.02, 10.61, 9.6], [4.95, 1.73, 9.19], [3.63, 9.06, 7.09], [2.18, 6.81, 7.41]], "Hf": [[10.43, 9.34, 7.83], [5.87, 6.94, 7.34], [0.32, 10.18, 3.47], [1.4, 5.33, 2.09], [4.69, 3.5, 6.87], [1.98, 2.01, 1.95], [8.76, 6.6, 8.74], [7.17, 10.04, 7.83], [4.01, 6.56, 4.55], [0.24, 7.98, 0.27], [8.15, 8.67, 2.02], [4.78, 9.53, 10.56]], "O": [[7.79, 4.76, 4.04], [1.81, 7.19, 1.23], [10.32, 1.15, 2.17], [1.88, 8.54, 7.33], [3.75, 0.51, 9.61], [1.31, 1.19, 0.11], [8.87, 7.5, 0.33], [1.25, 3.77, 9.05], [6.41, 2.63, 9.88], [1.4, 5.47, 6.63], [2.95, 5.1, 0.54], [4.53, 7.52, 0.36], [9.03, 0.26, 7.43], [9.51, 8.92, 5.86], [0.08, 7.41, 8.82], [0.2, 4.49, 3.66], [3.83, 7.26, 6.58], [5.32, 1.52, 7.49], [5.63, 5.15, 0.27], [0.11, 9.83, 9.92], [4.58, 10.43, 1.71], [5.03, 0.89, 3.96], [7.87, 7.65, 3.92], [9.16, 1.94, 10.24], [2.59, 8.91, 10.1], [1.77, 9.91, 4.84], [6.72, 6.93, 9.25], [6.39, 0.17, 9.64], [5.13, 5.77, 3.03], [2.18, 6.08, 3.87], [8.58, 10.21, 3.57], [10.47, 5.77, 0.61], [1.87, 1.96, 4.03], [8.12, 6.52, 6.88], [4.01, 3.32, 8.92], [7.09, 0.31, 5.89], [8.54, 8.72, 8.5], [2.83, 6.17, 8.93], [0.89, 3.51, 1.14], [10.29, 8.68, 2.16], [4.26, 8.33, 3.75], [9.71, 4.74, 8.35], [8.38, 2.36, 3.75], [5.99, 2.78, 5.53], [6.76, 8.56, 6.51], [3.02, 2.51, 6.27], [10.33, 0.75, 5.06], [4.04, 10.34, 5.95], [6.95, 1.33, 1.67], [6.54, 8.71, 0.85], [0.54, 3.04, 6.21], [2.76, 3.93, 2.84], [1.33, 0.3, 7.9], [8.13, 4.97, 10.07], [5.91, 4.85, 7.91], [7.3, 6.48, 1.86], [8.63, 10.48, 0.89], [3.81, 4.74, 5.55], [4.96, 8.85, 8.29], [5.76, 3.14, 2.84], [5.98, 6.38, 5.31], [2.0, 10.52, 2.38], [8.93, 4.08, 1.63], [3.94, 2.28, 1.31]], "Zr": [[1.96, 4.0, 4.89], [3.56, 10.09, 3.72], [1.54, 1.15, 6.01], [4.54, 4.29, 1.77], [10.09, 3.78, 10.28]]}}, "density": {"method": "The volume that VASP's r²SCAN+rVV10 gave after the learned potential's quench.", "known_error": "It was 4% from the measured density (root mean square) in 45 oxide glasses and dense films.", "g_per_cm3": 5.78}, "thermal_conductivity": {"method": "Calculated by the harmonic theory of Allen and Feldman, in r²SCAN+rVV10 without spin, by our plane-wave PAW DFT code. That relaxed the cell's atoms again at its volume, to 0.003 eV/Å, and found its force constants by perturbation theory, at 500 eV and Γ. They were interpolated to 4×4×4 wavevectors, with the long-ranged forces of the Born charges. A mode's diffusivity sums its couplings to the others by the heat flux, and we gave that sum's delta function a Gaussian's standard deviation of 1.4 meV, which is four spacings of the lower half of the modes. The modes have Bose–Einstein statistics, and the structure is frozen at every temperature. Anharmonicity, the long free paths of sound waves, any electrons' heat and a film's interfaces are left out.", "known_error": "It usually reads low, and it failed its check on films. For about 55 bulk oxide glasses at room temperature, it gave a median 0.8 of the measured value, and 0.65 to 1.1 for eight in ten. About a quarter of those were measured as diffusivities, which we multiplied by our own heat capacities. For 19 oxide and nitride films the median was 0.8 too, but that range was 0.5 to 1.6, and it predicted the changes between one laboratory's films no better than assuming none. In–Zn and In–Ga–Zn oxides read 0.45 to 0.75, and no oxide of Hf or Zr could be checked. Other temperatures are nearly unchecked, and the cold values can be much lower still, as Si₃N₄'s was at 100 K.", "at_300_k_w_per_m_k": 0.914, "along_x_y_and_z_at_300_k_w_per_m_k": [0.951, 0.921, 0.87], "by_temperature_w_per_m_k": {"100 K": 0.361, "150 K": 0.555, "200 K": 0.711, "250 K": 0.828, "300 K": 0.914, "400 K": 1.02, "500 K": 1.09, "600 K": 1.12}}, "dielectric_response": {"method": "Perturbation theory in r²SCAN+rVV10 by our DFT code, on a shifted 2×2×2 mesh, with the ions' part from the harmonic modes at Γ. One soft mode can dominate that part in a cell.", "known_error": "These weren't themselves checked against measurements. In 356 oxide cells both constants were a median 2% above those of a method in VASP, whose static constant erred by about 25% against measured oxides. That one was 1.6 to 1.8 times too high for five of nine films with much La or Zr, and only 0.4 to 0.6 of the four highest measured constants, those of Nb₂O₅, SrTa₂O₆, LaLuO₃ and a bismuth borate.", "electronic_dielectric_constant": 3.57, "static_dielectric_constant": 12.6, "mean_born_charges_e": {"Al": 2.89, "Hf": 4.7, "O": -2.15, "Zr": 4.71}}, "run_times": ["r²SCAN+rVV10 relaxation, perturbation theory with a field and Allen–Feldman sums in our DFT code (101 atoms): 552 s on 16 vCPUs (AMD EPYC)."]}